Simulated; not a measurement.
{"formula": "BaIn2Sn", "space_group": "P2_1/m", "property": "electric field gradients and quadrupole couplings", "method": {"name": "r²SCAN", "program": "dft", "known_error": "In our tests on 74 crystals, 83 quadrupole couplings of various elements lay typically 10% from the measured ones, and within 25% four times in five, though small ones can be far off."}, "notes": ["The gradients are for atoms at rest. Vzz is the tensor's principal value of largest size. A coupling is the size of eQVzz/h, for the isotope's tabulated quadrupole moment Q (Stone, IAEA, INDC(NDS)-0833, 2021). A site's number counts its element's sites in the structure's order.", "Spin–orbit coupling is left out, which can move the gradients at and beside In and Sn. In our tests it moved some heavy elements' by next to nothing, and Bi's in Bi₂Se₃ by over half."], "caution": "Some of these results are doubtful; see the notes after them.", "structure": {"cell": {"a": 5.368, "b": 4.927, "c": 10.312, "beta": 103.97}, "sites": [["Ba", "2e", 0.1018, 0.25, 0.215], ["In", "2e", 0.5469, 0.25, 0.9422], ["In", "2e", 0.7476, 0.25, 0.5103], ["Sn", "2e", 0.3207, 0.25, 0.6578]], "relaxed_in": "r²SCAN", "starting_structure": "a calculated one from the Alexandria database"}, "values": {"sites": {"Ba": {"Vzz_1e21_V_per_m2": 1.99, "asymmetry": 0.7, "isotope": "137Ba", "quadrupole_coupling_size_MHz": 11.3, "highest_NQR_line_MHz": 6.11}, "In1": {"Vzz_1e21_V_per_m2": -8.52, "asymmetry": 0.69, "Vzz_axis": "along b", "isotope": "115In", "quadrupole_coupling_size_MHz": 159, "highest_NQR_line_MHz": 25.4}, "In2": {"Vzz_1e21_V_per_m2": 7.61, "asymmetry": 0.92, "Vzz_axis": "along a", "isotope": "115In", "quadrupole_coupling_size_MHz": 142, "highest_NQR_line_MHz": 22.0}, "Sn": {"Vzz_1e21_V_per_m2": 4.62, "asymmetry": 0.1}}}, "ground_state": {"method": "r²SCAN", "program": "dft", "energy_above_hull_meV_per_atom": 55, "magnetic_order": "none"}, "notes_on_the_results": {"notes": ["By Löwdin's projections, In1's p orbital along the axis of Vzz holds 0.77 electrons, and the two across it 0.70 each on average; In2's p orbital along the axis of Vzz holds 0.55 electrons, and the two across it 0.66 each on average. These counts move charge from anions to cations, so they compare only between sites with like neighbours, and to about 0.03 electron. In our tests an imbalance of under 0.2 electron followed the gradient poorly.", "At Ba and Sn, a coarser mesh of k-points may change the gradient by up to a quarter, or by 0.04 × 10²¹ V/m² where it is small.", "Where the asymmetry is near 1, Vzz's sign and axis say little."]}, "run_times": {"this_property": ["r²SCAN single point with electric field gradients, 2 runs (8 atoms): 18 s (700 k-points) and 39 s (1,500 k-points) on 16 vCPUs (AMD EPYC).", "r²SCAN single point (8 atoms, 324 k-points): 13 s on 16 vCPUs (AMD EPYC).", "Together these used 19 vCPU-minutes."]}}